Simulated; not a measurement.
{"formula": "Ta2Ru5B2P", "space_group": "P4/mbm", "property": "Mössbauer parameters", "of": {"nucleus": "99Ru"}, "method": {"name": "r²SCAN", "program": "dft", "known_error": "In our tests its isomer shifts missed 11 measured ones by 0.06 mm/s on average, of a range of 1.9."}, "notes": ["The parameters are for atoms at rest. Velocities are for the γ ray of 89.4 keV. The coupling is eQVzz, for the excited level's tabulated quadrupole moment Q of +231 mb (Stone, IAEA, INDC(NDS)-0833, 2021). A site's number counts its element's sites in the structure's order.", "The isomer shift is against Ru metal, from the density at the nucleus by a straight line that is fitted to the measured shifts of 11 sites. Four of those are complex ions, which we calculated in salts of our own choice. We haven't compared this nucleus's calculated couplings with measured ones.", "Spin–orbit coupling is left out, which can move the gradients at and beside Ta. In our tests it moved some heavy elements' by next to nothing, and Bi's in Bi₂Se₃ by over half."], "values": {"sites": {"Ru1": {"isomer_shift_mm_per_s": -0.08, "quadrupole_coupling_mm_per_s": 0.38, "Vzz_1e21_V_per_m2": 4.94, "asymmetry": 0.02, "Vzz_axis": "along c"}, "Ru2": {"isomer_shift_mm_per_s": -0.29, "quadrupole_coupling_mm_per_s": -0.37, "Vzz_1e21_V_per_m2": -4.82, "asymmetry": 0.05, "Vzz_axis": "at right angles to c"}}, "mean_isomer_shift_mm_per_s": -0.25}, "structure": {"cell": {"a": 9.199, "c": 2.923}, "sites": [["Ta", "4g", 0.176, 0.676, 0], ["Ru", "2c", 0, 0.5, 0.5], ["Ru", "8j", 0.0668, 0.2083, 0.5], ["B", "4g", 0.3751, 0.8751, 0], ["P", "2a", 0, 0, 0]], "relaxed_in": "r²SCAN", "starting_structure": "a guess, made by putting other elements into another crystal's structure, and relaxing or resizing it with learned potentials"}, "ground_state": {"method": "r²SCAN", "program": "dft", "energy_above_hull_meV_per_atom": 0, "magnetic_order": "none"}, "notes_on_the_results": {"notes": ["By Löwdin's projections, Ru1's d orbitals hold 7.23 electrons, and dxy + dx²−y² − (dxz + dyz)/2 − dz² is +0.09, with z along the axis of Vzz; Ru2's d orbitals hold 7.34 electrons, and dxy + dx²−y² − (dxz + dyz)/2 − dz² is −0.14, with z along the axis of Vzz. These counts move charge from anions to cations, so they compare only between sites with like neighbours, and to about 0.03 electron. A positive imbalance makes Vzz more positive, but uneven p orbitals, which aren't counted, often outweigh it."]}, "run_times": {"this_property": ["r²SCAN single point with electric field gradients, 2 runs (20 atoms): 11 s (352 k-points) and 19 s (750 k-points) on 16 vCPUs (AMD EPYC).", "r²SCAN single point (20 atoms, 352 k-points): 16 s on 16 vCPUs (AMD EPYC).", "Together these used 12 vCPU-minutes."]}}